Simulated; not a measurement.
{"formula": "NiSi", "space_group": "Pnma", "property": "relaxed structure and ground state", "method": {"name": "RPBE", "program": "dft", "in_general": "The crystal is relaxed with density functional theory in a plane-wave PAW code, using RPBE, a GGA functional, with spin. DFT starts from a learned potential's guess (PET-MAD or PET-OMat) where that lies near the starting structure, and from the starting structure too where the guess goes far. A few collinear magnetic orders are tried wherever a moment survives, and the relaxation keeps the starting symmetry unless such an order lowers it. All this is at 0 K, for perfectly ordered crystals, without zero-point energy, spin–orbit coupling, a Hubbard U or long-range dispersion forces."}, "values": {"volume_Å3_per_atom": 12.48, "density_g_per_cm3": 5.77, "formation_energy_eV_per_atom": -0.464, "band_gap_eV": 0.0, "magnetic_order": "none"}, "structure": {"cell": {"a": 5.217, "b": 3.374, "c": 5.672}, "sites": [["Ni", "4c", 0.0077, 0.25, 0.1887], ["Si", "4c", 0.1789, 0.25, 0.5824]], "relaxed_in": "RPBE", "starting_structure": "a measured one from the Crystallography Open Database", "before_relaxation": {"space_group": "Pnma", "cell": {"a": 5.173, "b": 3.338, "c": 5.605}, "sites": [["Ni", "4c", 0.0078, 0.25, 0.1875], ["Si", "4c", 0.1787, 0.25, 0.5825]]}}, "measured": ["Measured at an unlisted temperature: a = 5.173 Å, b = 3.338 Å and c = 5.605 Å (Lord et al., Journal of Applied Crystallography, 2015; COD 2300558). The relaxed volume is 3.2% larger. In the measured cell, the relaxed fractional coordinates put every atom within 0.01 Å of its measured place."], "notes_on_the_results": {"notes": ["Relaxed NiSi: space group Pnma, 8 atoms in the primitive cell, 12.48 Å³ per atom, 5.77 g/cm³", "Neighbours: Ni has 6 Si at 2.30 to 2.43 Å and 4 Ni (2 at 2.70 and 2 at 2.73 Å). Si has 6 Ni at 2.30 to 2.43 Å and 2 Si at 2.68 Å.", "Formation energy: −0.464 eV per atom, from ferromagnetic fcc Ni (space group Fm-3m) and Si (space group Fd-3m).", "Magnetism: no moments. No lower state came from starting with parallel spins.", "Band gap (RPBE): none, so it is a metal. Its electrons could fill whole bands, but these overlap the next by at least 1.94 eV. The density of states at the Fermi level, averaged over about 0.1 eV, is 0.28 per eV per atom."]}, "run_times": {"this_calculation": ["RPBE single point, 5 runs (8 atoms): from 2 s (320 k-points, light settings) to 18 s (320 k-points, spin-polarised, light settings) on 4 vCPUs, summing to 44 s.", "RPBE relaxation (8 atoms, 400 k-points, 9 steps): 69 s on 4 vCPUs (Intel Xeon).", "RPBE relaxation (8 atoms, 840 k-points, 5 steps): 26 s on 16 vCPUs (Intel Xeon).", "RPBE single point with band energies (8 atoms, 450 k-points, bands at 360 k-points): 19 s on 4 vCPUs (Intel Xeon).", "Together these used 16 vCPU-minutes."]}}